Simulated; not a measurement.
{"formula": "WCl6", "space_group": "R-3", "property": "a calculation that gave no result", "of": "relaxed structure and ground state", "method": {"name": "AM05", "program": "VASP 6.6.1", "in_general": "The crystal is relaxed with density functional theory in VASP, a plane-wave PAW code, using AM05, a GGA functional, with spin. DFT starts from a learned potential's guess (PET-MAD or PET-OMat) where that lies near the starting structure, and from the starting structure too where the guess goes far. A few collinear magnetic orders are tried wherever a moment survives, and the relaxation keeps the starting symmetry unless such an order lowers it. All this is at 0 K, for perfectly ordered crystals, without zero-point energy, spin–orbit coupling, a Hubbard U or long-range dispersion forces. VASP gives the energies, forces and stresses, and our own optimiser moves the atoms and the cell, with the stress corrected for the finite cutoff."}, "notes": ["Its times may leave out other runs that it had begun."], "structure": {"relaxed_in": null, "starting_structure": "a measured one from the Crystallography Open Database", "before_relaxation": {"space_group": "R-3", "cell": {"a": 6.088, "c": 16.68}, "sites": [["W", "3a", 0, 0, 0], ["Cl", "18f", 0, 0.295, 0.08]]}}, "notes_on_the_results": {"notes": ["The electrons did not reach self-consistency."]}, "run_times": {"this_calculation": ["VASP, AM05 single point (7 atoms, 3×3×3 k-mesh, spin-polarised, light settings): 27 s on 16 vCPUs (AMD EPYC).", "The learned potential PET-OMat, finite-difference Hessian to precondition DFT's relaxation, 3 runs (7 atoms): 9 to 11 s each on 4 vCPUs (AMD EPYC), summing to 30 s.", "VASP, AM05 relaxation, 2 runs (7 atoms): 13 min (16 k-points, 10 steps) and 22 min (3×3×3 k-mesh, 13 steps) on 16 vCPUs (AMD EPYC).", "VASP, AM05 relaxation, with its SCF unconverged, 2 runs (7 atoms, 2×2×2 k-mesh): 5.5 to 6.4 min each on 16 vCPUs (AMD EPYC).", "VASP, check of an input that wasn't run, unfinished: 2 s on 16 vCPUs (AMD EPYC).", "Together these used 13 vCPU-hours."]}}